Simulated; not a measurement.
{"formula": "Ba2Sb2O5", "space_group": "Pnma", "property": "Bader charges", "method": {"name": "r²SCAN, with Bader's analysis of the density", "program": "our DFT code", "known_error": "In our tests on over 100 crystals, our DFT code's and VASP's mean charges of an element differed by 0.01 e in the median, and by about 0.3 e at most, in perchlorates, where our DFT code's match a calculation with all the electrons."}, "notes": ["A Bader charge is not an oxidation state: in a salt it's usually smaller, and in an alloy it also counts how the atoms share the space.", "Our own script averages the atoms' charges, and gives any maximum of the density on a bond between two like atoms of a non-metal or metalloid to those atoms.", "The values leave out spin–orbit coupling.", "The remaining notes are on the crystal's structure and ground state.", "The gap in r²SCAN is typically 20 to 30% too narrow, by our tests."], "caution": "The crystal's structure or ground state is in some doubt; see the notes after the results.", "values": {"mean_charges_e": {"Ba": 1.62, "Sb": 1.77, "O": -1.36}, "mean_basin_volumes_Å3": {"Ba": 25.6, "Sb": 24.5, "O": 17.6}}, "structure": {"cell": {"a": 14.55, "b": 6.387, "c": 8.101}, "sites": [["Ba", "4c", 0.0699, 0.25, 0.1248], ["Ba", "4c", 0.0748, 0.25, 0.6256], ["Sb", "4c", 0.3183, 0.25, 0.386], ["Sb", "4c", 0.3218, 0.25, 0.8672], ["O", "4c", 0.2843, 0.25, 0.6274], ["O", "8d", 0.0891, 0.5264, 0.3703], ["O", "8d", 0.0926, 0.5265, 0.8796]], "relaxed_in": "r²SCAN", "starting_structure": "a calculated one from the Materials Project"}, "ground_state": {"method": "r²SCAN", "program": "our DFT code", "energy_above_hull_meV_per_atom": 0, "magnetic_order": "none"}, "notes_on_the_results": {"notes": ["The remaining notes are on the crystal's structure and ground state.", "Learned potentials relaxed some other structures of this formula and put them higher, and DFT didn't calculate them, so one may still be lower."]}, "run_times": {"this_property": ["Our DFT code, r²SCAN single point with Bader charges (36 atoms, 60 k-points): 23 s on 16 vCPUs (AMD EPYC)."]}}